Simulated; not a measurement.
{"formula": "V3Rh", "space_group": "Pm-3n", "property": "plasma frequency and Fermi velocity", "method": {"name": "r²SCAN", "program": "The DFT code and BoltzTraP2 26.3.1", "known_error": "In our tests on 28 metals, its plasma frequencies missed the measured ones by 13% in the median and were mostly too high, most of all in the magnets Fe and FeSn, at 1.7 and 2.6 times the measured."}, "notes": ["BoltzTraP2 interpolated the bands from 85 irreducible k-points. The sums over the Fermi surface are at 300 K, without spin–orbit coupling. The plasma frequency is Drude's, unscreened. All electrons are taken to have one mean free path λ, which isn't calculated. Correlations that make electrons heavier are left out."], "structure": {"cell": {"a": 4.747}, "sites": [["V", "6c", 0.25, 0, 0.5], ["Rh", "2a", 0, 0, 0]], "relaxed_in": "r²SCAN", "starting_structure": "a measured one from the Crystallography Open Database"}, "values": {"plasma_frequency_eV": 3.81, "rms_fermi_velocity_1e5_m_per_s": 3.96, "resistivity_times_mean_free_path_1e-16_ohm_m2": 13.8}, "ground_state": {"method": "r²SCAN", "program": "dft", "energy_above_hull_meV_per_atom": 0, "magnetic_order": "none"}, "run_times": {"this_property": ["r²SCAN single point with band energies, 2 runs (8 atoms, 500 k-points): 5 s (bands at 40 k-points) and 6 s (bands at 85 k-points) on 4 vCPUs (AMD EPYC).", "r²SCAN single point with band energies (8 atoms, 500 k-points, bands at 320 k-points): 5 s on 16 vCPUs (AMD EPYC).", "BoltzTraP2, band interpolation and Boltzmann transport, 2 runs (8 atoms): 4 s (8 bands, 40 irreducible k-points) and 4 s (9 bands, 85 irreducible k-points) on 4 vCPUs (AMD EPYC).", "Together these used 2.6 vCPU-minutes."]}}